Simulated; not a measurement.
{"formula": "Cs2AgF4", "space_group": "I4/mmm", "property": "magnetocrystalline anisotropy and orbital moments", "method": {"name": "r²SCAN with spin–orbit coupling, by second variation with a local stand-in for r²SCAN's exchange–correlation kernel in the spins' response", "program": "dft", "known_error": "On 20 ferromagnetic metals in our tests, given their measured structures and orders, it had the measured easy direction for 15 and the anisotropy constant within a factor of two for 10, but another order can reverse its sign."}, "notes": ["These values belong to the calculated collinear order, which may well not be the real one, and another order would have others.", "The finest k-mesh has 2,048 points, with 89 empty bands and a smearing of 0.1 eV.", "An element's sites are numbered as they come in the structure.", "The remaining notes are on the crystal's structure and ground state.", "A real form can lie above another if it is made at high pressure or temperature. DFT can also misrank two forms, as r²SCAN puts rutile above anatase, and hcp Co above bcc.", "Without a U, r²SCAN can turn an insulating oxide or halide with moments into a metal.", "r²SCAN can give a metal moments that are too large, or that the real one lacks, and can choose the wrong order."], "caution": "The crystal's structure or ground state is in some doubt; see the notes after the results.", "structure": {"cell": {"a": 4.501, "c": 14.425}, "sites": [["Cs", "4e", 0, 0, 0.3564], ["Ag", "2a", 0, 0, 0], ["F", "4c", 0, 0.5, 0], ["F", "4e", 0, 0, 0.1485]], "relaxed_in": "r²SCAN", "starting_structure": "a calculated one from the Materials Project"}, "values": {"anisotropy_constant_MJ_per_m3": null}, "ground_state": {"method": "r²SCAN", "program": "dft", "energy_above_hull_meV_per_atom": 12, "magnetic_order": "ferromagnetic", "kind_of_order_is_decided_in_this_method": false}, "notes_on_the_results": {"notes": ["None of the figures below is given as a value, since it is an oxide or a halide that comes out as a metal, which is often false and then spoils the anisotropy.", "Spin–orbit coupling is added to the collinear state by second variation. In r²SCAN the spin moments within atomic spheres are Ag 0.55, F1 0.11, F2 0.11 μB. The net spin moment gives μ₀M = 0.08 T.", "The easy axis comes out as c. Spins at right angles to it, along a, cost 0.60 meV per magnetic atom more, so K = 0.65 MJ/m³, to within about 0.01 from the k-points and their smearing.", "Orbital moments within atomic spheres, in second variation, with the spins along c and then along a, and positive where parallel to the atom's spin: Ag 0.062 and 0.116; F1 −0.004 and −0.003; F2 0.000 and −0.005 μB.", "The remaining notes are on the crystal's structure and ground state.", "The crystal lies 12 meV per atom above another structure of this formula, one from the Materials Project in space group Cmce.", "The magnetic order is undecided, since the lowest states are too close to rank with confidence.", "The Ag ions lie on a symmetry axis and, by a rough count from the net moment, may have their d level partly filled, and no run started from a Jahn–Teller distortion that alternates from ion to ion. So r²SCAN could have missed a gap that needs such a distortion, or an order of the orbitals or charges."]}, "run_times": {"this_property": ["r²SCAN single point with force-theorem magnetic anisotropy (7 atoms, 256 k-points, spin-polarised): 2.1 min on 4 vCPUs (Intel Xeon).", "r²SCAN single point with force-theorem magnetic anisotropy (7 atoms, 256 k-points, 2,048-point k-mesh for the non-self-consistent bands, spin-polarised): 72 s on 16 vCPUs (Intel Xeon).", "pymatgen, Ewald sums of magnetic dipoles: 1 s on 4 vCPUs (AMD EPYC).", "Together these used 28 vCPU-minutes."]}}